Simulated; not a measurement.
{"film": "RuAl", "face": "RuAl(100)", "precursor": "Ru(C6H6)(chd)", "co_reactants": ["AlCl3", "H2"], "abbreviations": {"chd": "1,3-cyclohexadiene, C6H8", "C6H6": "benzene, C6H6"}, "about": "A calculated cycle of thermal atomic layer deposition (ALD), in growth on one face of the film itself, so it says nothing of nucleation on another material. Its values are calculated, and use a measurement only where they say so. The precursor and the process may never have been tried, and volatility wasn't calculated. * marks an adsorbed species, (g) a gas and (s) a solid. Formulas show which atoms are joined, and no multiple bonds.", "caveat": "In rev-vdW-DF2's tests of this slab with Cl, CO and an adatom, a finer k-mesh than the energies' moved an energy of adsorption by up to 0.02 eV (0.9%), a wider cell (where the site was the same) by 0.02 eV (0.9%), and more held layers by 0.02 eV (1.2%), where the percentages are of those energies' mean size.", "series": ["Thermal ALD on RuAl(100) with AlCl3 and then H2, in which the metal's precursor changes", "Thermal ALD on RuAl(100) from Ru(C6H6)(chd), in which the co-reactant changes", "Thermal ALD from Ru(C6H6)(chd) and AlCl3 and then H2, in which the film or its face changes"], "conditions": "Ru(C6H6)(chd) at 10 Pa for 2 s, then AlCl3 at 100 Pa for 10 s, then H2 at 100 Pa for 10 s, each followed by 5 s in vacuum. Single AlCl3 units are in equilibrium with larger molecules, which are taken to land as such units with no barrier.", "method": {"slab": "The slab was cut from the crystal at rev-vdW-DF2's lattice (a = 2.993 Å), and is 8.8 Å thick, with its lowest 57% of atoms held and Al outermost. In rev-vdW-DF2 it had the lowest surface energy of 8 endings of 5 low-index faces that aren't polar, each in its smallest cell, at chemical potentials midway between those of the film's equilibria with its two neighbouring solids.", "dft": "Plane-wave PAW DFT in our DFT code. Each adsorbed fragment and each step was calculated alone on a slab about 11 to 14 Å wide. Learned potentials proposed poses and paths, and rev-vdW-DF2 gave the structures and the adsorbates' harmonic vibrations. r²SCAN+rVV10, optB88-vdW and RPBE are single points on those. optB88-vdW is close kin to rev-vdW-DF2, so their agreement shows little. RPBE has no dispersion, and can leave a molecule unbound on those structures, which acts as a false barrier to its landing, so its kinetics means little for bulky precursors.", "network": "The steps were listed by rule: the loss of each ligand, the scissions of small fragments, chosen transfers of H and of ligands, and the ways to volatile products. A step outside that list may be faster. A metal complex or silane that any of our cycles doses is taken only in the pose in which it lands, even where a step makes it on the face. Some have a form that is lower by 0.2 to about 2 eV, so such a step can be far too slow. A larger ligand breaks down only by the one or two routes that a rough search with the learned potential PET-MAD found easiest, and takes H in one order. That choice matters: for one Ru precursor, adding other cycles' carbon fragments cut the growth 7 to 600 times, and the precursor's own deposition thousands of times. The co-reactant by itself runs on all this cycle's steps, which depend on the precursor's ligands, so its own deposit, and whether growth counts as self-limited, can differ greatly between cycles on one face.", "rates": "Harmonic transition-state theory, on the adsorbates' own modes less a saddle's lowest, with those under 50 cm⁻¹ raised to that, and ideal gases with their full entropy. There's no tunnelling, and equivalent paths count once. Diffusion and a molecule's landing in its adsorbed state are assumed to have no barrier. An atom joins or leaves a solid, with no barrier, as a bare adatom. On a flat face a lone one usually lies well above the solid, so the last ligand may leave more easily at a real step or island. A metal atom can also do so with one of the face's O, as at a kink, and in a further run with one halogen. Either can give etching, which may or may not be real. Where DFT's layers of a compound film's own elements, or of Al or Zn, gather into islands, atoms also pass straight between those and the solids, which can speed etching as well as growth, though a step's values are a lone adatom's. Other atoms first have to leave theirs.", "simulation": "Our own mean-field rate equations, with 15 sites a nm² and nothing fitted to measurements, ran from the clean face for up to 100 cycles. Residues can go on building up for thousands, so even a growth that isn't marked as still changing may later fall, or stop. By-products never return, one with a metal, Si or B but no C or H leaves no faster than its vapour pressure in that functional allows (where it isn't also a reactant, and the calculated solids and 100 Pa of O2 can make it up; RPBE's is often many powers of ten above the others', and can give false etching), and the face keeps its structure. In a cycle, residues stay on top and block the face, and a solid that their chemical potentials favour is only noted. The precursor was also run by itself, on the steps that all its cycles on this face share, and once more with its metal's carbides, nitrides, oxides and phosphides free to grow and one atomic layer of the film within reach. Any carbon of its own can also become graphite, with no barrier, in a third such run, and in no other. In those three its own O, and its N except on a nitride, are crowded as its other fragments are. No other solid has a surface of its own, so the model can miss the growth of an oxide that ends a real window. The cycles ended sooner only where they repeated exactly, or were very slow to integrate. Any others are marked as still changing if their deposit varied by over 5% plus 0.005 atoms a nm² in the last 30, unless they swing. A swing's mean can depend on the time steps. The metal and each calculated compound of the film's two elements can grow, with no barrier to nucleation or to mixing, though a bare metal atom reaches a compound only through its pure solid, and one atomic layer of the earlier film can react in each cycle, or in the whole of a reactant's run by itself. Many windows rest on that depth. Bare foreign adatoms that are under 1e-20 a site name no solid, unless the face also holds islands of them, or bare carbon chains. A gas whose solids weren't calculated is assumed to have another halide's vapour pressure: RuCl3 takes RuI3's. In rev-vdW-DF2 at 300 °C, 37 pairs of one metal's like chlorides, bromides and iodides, of which at least one was under 100 Pa, differed by a mean 0.8 powers of ten (6% of the free energy of vaporisation), and Mo's and Rh's fluorides by up to 4.", "crowding": "A fragment's binding weakens as in DFT's layers of it, or of one with the same two or more atoms other than H, and steeply beyond the densest, which a small cell can make too sharp for a large ligand. Any other, and NH3, is raised by the layer's spreading pressure times its van der Waals footprint, and if it's volatile by at most its binding. Any attraction in DFT's layers is left out, unless single atoms gather into islands. A gas with a calculated vapour pressure counts as volatile above 1e-4 Pa, a sharp switch that can itself start or stop the growth. Only this cycle's own layers lend their curves, so another cycle on this face may crowd the same fragment differently. A molecule that may lie on top of the layer takes almost no room, so one that evaporates slowly can pile up past a layer. A metal complex's saddle is raised as its reactants are, and any other by the mean of its two sides. There are no hydrogen bonds between unlike species, so NH3 and H2O are hindered too much. In 5678 of our rev-vdW-DF2 calculations of a fragment or a saddle in a layer of another, made after this rule was chosen, the mean rise was 0.52 eV, and 0.80 eV by this rule, whose mean error was 0.50 eV (77% of the rises' mean size). 40% of those layers were of O, CO, Cl or F, and 75% on pure metals. A full layer can jam, since a step's products need their whole size in it, which can give a false lack of growth. Growth can be very sensitive to those sizes: making one residue 7% smaller cut one cycle's a hundredfold, and giving fragments that differ only in H their own sizes, in place of one, moved some onsets by over 200 K, in several functionals alike. The model also assumes that H crowds only H, that bare metal atoms crowd only each other, that a co-reactant's own O, N, halogen, Si, B, Al or Zn species crowd only each other (but for O beside a halide or oxide precursor), and that all the rest crowd each other. In DFT's layers those groups do crowd each other. The assumption stands in for a real layer's defects and for reactions on top of it, so the groups' amounts can add up to more than a real face holds. One further run has a single group. Where a layer was calculated in two cells, and its lone fragment binds more strongly in the wider one than in the narrower, that gain is left out, as is any smaller repulsion."}, "checks_against_measurements": ["This model missed our pass mark against published processes (70% of each outcome right, and temperatures within 50 K, better than guessing their median and 75% in order). So did an earlier version, whose cases guided its changes. It ran at its own doses, on flat faces, and is fitted to no case, but wasn't built blind to any. Growth counted, self-limited or not, at any temperature that the paper tried, unless one foreign solid stayed favoured. The figures are rev-vdW-DF2's. Its new cases are too few for a pass. Of 6 processes that grew the metal, it grew it in 3, but all of those are just old cases with one more dose. In 6 that grew an oxide or a nitride, it grew no metal, but nothing else either. For 7 precursors, its temperatures of decomposition were a mean 219 K from the published ones (42% of the absolute temperature; +162 K with its sign), or 120 K (23%; +40 K) if their carbon can become graphite, against 85 K for guessing their median. Many of the published ones are only upper bounds, and one is disputed. On the old cases, which are no test of the changes, it grew the metal in 19 of the 24 that did (RPBE in 4, and rev-vdW-DF2 in 2 if every adsorbate crowds every other), and wrongly in 3 of the 11 that didn't. It was off by 78 K (16%; +58 K) in 18 lowest reported temperatures of growth, against 47 K for guessing, and by 267 K (50%; +255 K) in 8 of decomposition, or 126 K (24%; +37 K) with graphite, against 86 K. Temperatures outside 50 to 650 °C count as those ends, and without graphite 9 of the 15 precursors didn't decompose below 650 °C. Most of the processes that grew the metal burn the ligands of Ru, Rh or Ir, and none confirms the model's growth from a chloride, or of a silicide or an aluminide.", "Against the tabulated enthalpies of 26 whole reactions of 12 precursors (halides, carbonyls and RuO₄), for each molecule of precursor, the mean absolute error was 1.57 eV (47% of the mean size) in rev-vdW-DF2, 1.59 (47%) in r²SCAN+rVV10, 1.94 (57%) in optB88-vdW and 1.76 (52%) in RPBE. Every one was too far uphill in every method, so the methods' spread doesn't show this error. VASP repeated three of them in all but RPBE, and was a further 0.05 to 0.36 eV uphill (2% to 13% of the error). In rev-vdW-DF2, 93 differences between them of over 0.3 eV (5.1 on average) were 15% off, and 95% had the right sign. So rev-vdW-DF2 missed our pass mark (0.5 eV and 15%). For 3 that burn two precursors' ligands, the mean absolute error was 5.53 eV (8.9% of the mean size) in rev-vdW-DF2, 4.46 (7.1%) in r²SCAN+rVV10, 5.67 (9.1%) in optB88-vdW and 4.88 (7.8%) in RPBE. So rev-vdW-DF2 missed our pass mark (the same).", "Against 15 barriers of small molecules on Ru, Rh, Ir and NiAl, derived from measurements (three are those of functionals that match molecular beams, one of them RPBE), the mean absolute error was 0.41 eV (46% of the mean size) in rev-vdW-DF2, 0.50 (55%) in r²SCAN+rVV10, 0.35 (39%) in optB88-vdW and 0.16 (18%) in RPBE. On average rev-vdW-DF2 put the 7 from the gas 0.56 eV (77%) too low, the 5 splittings on the surface 0.29 eV (31%) too low and the 3 recombinations 0.28 eV (22%) too high. In rev-vdW-DF2, 29 differences between them of over 0.2 eV (0.87 on average) were 58% off, and 86% had the right sign. So rev-vdW-DF2 missed our pass mark (0.2 eV and 25%, with differences under 50% off and 85% right in sign). RPBE met it. Trends between faces are barely tested. No measured case had a halogen, a precursor or a large ligand, or was on Mo or a silicide.", "Against 9 binding energies of H, O and small molecules on Ru, Rh and Ir, derived from measurements, the mean absolute error was 0.33 eV (29% of the mean size) in rev-vdW-DF2, 0.49 (43%) in r²SCAN+rVV10, 0.33 (29%) in optB88-vdW and 0.29 (25%) in RPBE. In rev-vdW-DF2, all of them were too strong. RPBE's error is mostly that of NH₃ and two alkanes, which it binds too weakly or not at all. In rev-vdW-DF2, 7 differences between them of over 0.2 eV (0.61 on average) were 25% off, and 100% had the right sign. So rev-vdW-DF2 missed our pass mark (0.2 eV and 25%, with differences under 50% off and 85% right in sign). Trends between faces are barely tested. No measured case had a halogen, a precursor or a large ligand, or was on Mo or a compound."], "this_network": {"fragments": 68, "steps": {"with a saddle": 73, "with no saddle on their lowest proposed path": 4, "with an estimated top": 6, "dropped, since a fragment of theirs falls apart by itself": 1}, "layers": 12}, "how_steps_are_given": "Each functional's list is the reaction energy and the barrier (electronic, in eV), and log10 of the rate constant per second at 200, 300 and 400 °C. All are for the bare face, and count from reactants that lie apart, so crowding changes them. A rate is the constant times each reactant's coverage, and a landing's is for one site at its dose's pressure. The bonds and the prefactor are rev-vdW-DF2's, and the prefactor goes with the electronic barrier at 300 °C. The lists of fastest steps rank only scissions, chosen transfers and desorption, and not additions or most other reverse steps, which may be faster.", "cycle": {"simulation": "rev-vdW-DF2's at 425 °C", "outcome": "self-limited growth, with solid C favoured", "its last cycle's balance for each Ru atom, to two figures, without traces but with side reactions, which an endless supply of gas can make huge": "Ru(C6H6)(chd)(g) + 1.7 AlCl3(g) + 1.4 H2(g) → 0.9 RuAl(s) + 0.099 Ru(s) + 0.81 AlCl(g) + 0.25 chd(g) + 1.7 C6H6(g) + 4.3 HCl(g)", "route": "One closed route along that cycle's net flows, for one unit of RuAl. Others run beside it, so its net reaction needn't be the balance.", "net": {"reaction": "Ru(C6H6)(chd)(g) + AlCl3(g) + 1/2 H2(g) → RuAl(s) + 2 C6H6(g) + 3 HCl(g)", "electronic energy, and free energy at 200, 300 and 400 °C with each gas at 1 bar, in eV": {"rev-vdW-DF2": [0.71, -1.13, -1.46, -1.8], "r²SCAN+rVV10": [0.84, -0.99, -1.33, -1.67], "optB88-vdW": [0.81, -1.02, -1.36, -1.7], "RPBE": [0.29, -1.54, -1.88, -2.22]}, "agreement": "The functionals agree on the sign at 300 °C, where they differ by up to 0.55 eV, or 36% of its mean size.", "by_other_methods": {"about": "Enthalpy at 298 K, partly from measurement. The gases and the solid's free atoms are in each method, in Gaussians, with rev-vdW-DF2's vibrations. The atoms condense by their elements' measured enthalpies of sublimation (CRC Handbook, 2000), and a compound forms from its elements in rev-vdW-DF2. It has no spin–orbit coupling, whose lowering of a heavy atom would put deposition further downhill. No rate or simulation uses it. Against the tabulated enthalpies of 12 reductions of gaseous halides and oxides by H₂, the mean absolute error was 0.46 eV (20% of the mean size) in ωB97M-V, 0.55 (23%) in ωB97M(2) and 0.35 (15%) in CCSD(T). So ωB97M-V missed our pass mark (0.5 eV and 15%). On the 26 reactions by which the slabs' methods were checked, the mean absolute error was 0.72 eV (21% of the mean size) in ωB97M-V, 0.85 (25%) in ωB97M(2) and 0.32 (9.4%) in CCSD(T). On the 3 that burn ligands, the mean absolute error was 1.68 eV (2.7% of the mean size) in ωB97M-V, 1.68 (2.7%) in ωB97M(2) and 0.32 (2.1%) in CCSD(T) (on the 1 that gave a value). No scored case had Rh or Ir.", "enthalpy_at_25_°C_eV": {"CCSD(T)": 1.06, "ωB97M-V": 0.47, "ωB97M(2)": 1.39}}}, "doses": [{"dose": "Ru(C6H6)(chd)", "sum": "Ru(C6H6)(chd)(g) → Ru(cyclo[CH2CHCHCHCHCH])* + C6H6(g) + 1/2 H2(g)", "steps": [{"step": "Ru(C6H6)(chd)(g) → Ru(C6H6)(chd)*", "rev-vdW-DF2": [-0.63, 0.0, 3.7, 3.7, 3.6], "r²SCAN+rVV10": [-0.68, 0.0, 3.7, 3.7, 3.6], "optB88-vdW": [-0.75, 0.0, 3.7, 3.7, 3.6], "RPBE": [0.21, 0.21, -3.5, -2.8, -2.4]}, {"step": "Ru(C6H6)(chd)* → Ru(cyclo[CCHCHCHCHCH])(chd)* + H*", "rev-vdW-DF2": [-2.05, 0.66, 6.7, 7.6, 8.3], "r²SCAN+rVV10": [-1.82, 0.87, 4.5, 5.8, 6.7], "optB88-vdW": [-2.16, 0.67, 6.6, 7.5, 8.2], "RPBE": [-1.28, 1.18, 1.1, 3.0, 4.4], "bonds_at_the_saddle": "C–H 1.52 Å", "log10_prefactor": 13.4}, {"step": "Ru(cyclo[CCHCHCHCHCH])(chd)* → Ru(chd)* + cyclo[CCHCHCHCHCH]*", "rev-vdW-DF2": [0.25, 0.87, 4.0, 5.5, 6.6], "r²SCAN+rVV10": [0.34, 1.04, 2.3, 4.1, 5.4], "optB88-vdW": [0.17, 0.87, 4.1, 5.6, 6.7], "RPBE": [-0.4, 0.93, 3.5, 5.1, 6.2], "bonds_at_the_saddle": "Ru–C 3.34 Å", "log10_prefactor": 13.2}, {"step": "Ru(chd)* → Ru(cyclo[CH2CHCHCHCHCH])* + H*", "rev-vdW-DF2": [0.25, 0.57, 8.1, 9.0, 9.6], "r²SCAN+rVV10": [0.45, 0.59, 7.9, 8.8, 9.5], "optB88-vdW": [0.2, 0.63, 7.4, 8.4, 9.1], "RPBE": [0.24, 0.54, 8.4, 9.3, 9.8], "bonds_at_the_saddle": "C–H 1.45 Å", "log10_prefactor": 14.0}, {"step": "cyclo[CCHCHCHCHCH]* + H* → C6H6*", "rev-vdW-DF2": [-0.67, 1.22, 0.4, 2.6, 4.1], "r²SCAN+rVV10": [-0.73, 1.05, 2.1, 4.0, 5.4], "optB88-vdW": [-0.53, 1.38, -1.4, 1.1, 2.9], "RPBE": [-0.16, 1.38, -1.4, 1.1, 2.9], "bonds_at_the_saddle": "C–H 1.43 Å", "log10_prefactor": 13.3}, {"step": "C6H6* → C6H6(g)", "rev-vdW-DF2": [1.11, 1.11, 5.1, 7.1, 8.5], "r²SCAN+rVV10": [1.0, 1.0, 6.4, 8.2, 9.4], "optB88-vdW": [1.15, 1.15, 4.8, 6.8, 8.3], "RPBE": [0.08, 0.08, 13.0, 13.1, 13.1], "log10_prefactor": 16.9}, {"step": "2 H* → H2*", "times": "1/2", "rev-vdW-DF2": [0.34, 1.19, 0.7, 2.8, 4.3], "r²SCAN+rVV10": [0.15, 1.0, 2.8, 4.5, 5.8], "optB88-vdW": [0.44, 1.35, -1.0, 1.4, 3.2], "RPBE": [0.33, 1.31, -0.6, 1.8, 3.5], "bonds_at_the_saddle": "H–H 1.11 Å", "log10_prefactor": 13.3}, {"step": "H2* → H2(g)", "times": "1/2", "rev-vdW-DF2": [0.05, 0.05, 11.7, 11.7, 11.6], "r²SCAN+rVV10": [0.04, 0.04, 11.8, 11.7, 11.6], "optB88-vdW": [0.06, 0.06, 11.6, 11.6, 11.5], "RPBE": [-0.01, 0.0, 12.3, 12.1, 12.0], "log10_prefactor": 12.1}]}, {"dose": "AlCl3", "sum": "Ru(s) + AlCl3(g) → RuAl(s) + 3 Cl*", "steps": [{"step": "AlCl3(g) → AlCl3*", "rev-vdW-DF2": [-2.54, 0.0, 4.0, 4.7, 4.8], "r²SCAN+rVV10": [-2.66, 0.0, 3.1, 4.2, 4.7], "optB88-vdW": [-2.57, 0.0, 3.8, 4.7, 4.8], "RPBE": [-1.67, 0.0, 4.8, 4.8, 4.8]}, {"step": "AlCl3* → AlCl2* + Cl*", "note": "Its lowest proposed path had no saddle. Any further barrier is the height of a pose on that path over the lowest one.", "rev-vdW-DF2": [0.51, 0.57, 7.9, 9.0, 9.8], "r²SCAN+rVV10": [0.65, 0.69, 6.6, 8.0, 8.9], "optB88-vdW": [0.47, 0.54, 8.1, 9.2, 10.0], "RPBE": [0.34, 0.51, 8.5, 9.5, 10.2], "log10_prefactor": 14.0}, {"step": "AlCl2* → AlCl* + Cl*", "rev-vdW-DF2": [0.1, 0.34, 9.3, 9.9, 10.3], "r²SCAN+rVV10": [0.47, 0.72, 5.2, 6.6, 7.5], "optB88-vdW": [0.07, 0.32, 9.5, 10.1, 10.5], "RPBE": [0.06, 0.41, 8.5, 9.2, 9.8], "bonds_at_the_saddle": "Al–Cl 3.56 Å", "log10_prefactor": 12.9}, {"step": "AlCl* → Al* + Cl*", "rev-vdW-DF2": [-0.1, 0.23, 10.2, 10.6, 10.9], "r²SCAN+rVV10": [-0.08, 0.33, 9.1, 9.7, 10.1], "optB88-vdW": [-0.11, 0.18, 10.7, 11.0, 11.2], "RPBE": [-0.24, 0.22, 10.2, 10.6, 10.9], "bonds_at_the_saddle": "Al–Cl 3.65 Å", "log10_prefactor": 12.6}, {"step": "Ru(s) + Al* → RuAl(s)", "reaction_energy_eV": {"rev-vdW-DF2": -2.03, "r²SCAN+rVV10": -2.45, "optB88-vdW": -1.98, "RPBE": -2.0}}]}, {"dose": "H2", "sum": "Ru(cyclo[CH2CHCHCHCHCH])* + H2(g) + 3 Cl* → Ru(s) + C6H6(g) + 3 HCl(g)", "steps": [{"step": "H2(g) → H2*", "rev-vdW-DF2": [-0.05, 0.0, 5.8, 5.7, 5.7], "r²SCAN+rVV10": [-0.04, 0.0, 5.8, 5.7, 5.7], "optB88-vdW": [-0.06, 0.0, 5.8, 5.7, 5.7], "RPBE": [0.01, 0.01, 5.8, 5.7, 5.7]}, {"step": "H2* → 2 H*", "rev-vdW-DF2": [-0.34, 0.86, 1.5, 2.9, 3.9], "r²SCAN+rVV10": [-0.15, 0.84, 1.6, 3.0, 4.0], "optB88-vdW": [-0.44, 0.91, 0.9, 2.4, 3.4], "RPBE": [-0.33, 0.98, 0.2, 1.8, 3.0], "bonds_at_the_saddle": "H–H 1.11 Å", "log10_prefactor": 10.4}, {"step": "Ru(cyclo[CH2CHCHCHCHCH])* + H* → Ru(chd)*", "rev-vdW-DF2": [-0.25, 0.32, 9.1, 9.8, 10.2], "r²SCAN+rVV10": [-0.45, 0.14, 11.0, 11.3, 11.6], "optB88-vdW": [-0.2, 0.43, 7.9, 8.8, 9.4], "RPBE": [-0.24, 0.3, 9.3, 9.9, 10.4], "bonds_at_the_saddle": "C–H 1.45 Å", "log10_prefactor": 12.6}, {"step": "Ru(chd)* → Ru* + chd*", "note": "Its top isn't a converged saddle, but is held where a learned potential's was.", "rev-vdW-DF2": [0.91, 1.69, -4.6, -1.7, 0.4], "r²SCAN+rVV10": [1.27, 1.98, -7.7, -4.2, -1.7], "optB88-vdW": [0.73, 1.58, -3.4, -0.7, 1.3], "RPBE": [0.86, 1.76, -5.3, -2.2, -0.1], "log10_prefactor": 13.2}, {"step": "chd* → cyclo[CH2CHCHCHCHCH]* + H*", "rev-vdW-DF2": [0.14, 1.09, 3.0, 4.9, 6.2], "r²SCAN+rVV10": [0.38, 1.2, 1.8, 3.9, 5.4], "optB88-vdW": [0.06, 1.07, 3.3, 5.1, 6.4], "RPBE": [0.17, 1.1, 2.9, 4.8, 6.1], "bonds_at_the_saddle": "C–H 1.85 Å", "log10_prefactor": 14.5}, {"step": "cyclo[CH2CHCHCHCHCH]* → C6H6* + H*", "rev-vdW-DF2": [-0.07, 0.96, 4.8, 6.6, 7.8], "r²SCAN+rVV10": [-0.02, 0.88, 5.7, 7.2, 8.3], "optB88-vdW": [-0.11, 0.94, 5.0, 6.7, 7.8], "RPBE": [-0.12, 0.84, 6.1, 7.6, 8.6], "bonds_at_the_saddle": "C–H 1.70 Å", "log10_prefactor": 15.0}, {"step": "C6H6* → C6H6(g)", "values": "as above"}, {"step": "Cl* + H* → HCl*", "times": "3", "note": "Its lowest proposed path had no saddle. Any further barrier is the height of a pose on that path over the lowest one.", "rev-vdW-DF2": [1.83, 1.98, -6.9, -3.0, -0.3], "r²SCAN+rVV10": [1.73, 1.88, -5.8, -2.2, 0.4], "optB88-vdW": [1.97, 2.11, -8.3, -4.2, -1.3], "RPBE": [1.82, 1.9, -6.0, -2.3, 0.3], "log10_prefactor": 14.4}, {"step": "HCl* → HCl(g)", "times": "3", "rev-vdW-DF2": [0.3, 0.3, 11.2, 11.7, 12.0], "r²SCAN+rVV10": [0.3, 0.3, 11.2, 11.6, 12.0], "optB88-vdW": [0.31, 0.31, 11.1, 11.5, 11.9], "RPBE": [0.05, 0.05, 13.0, 13.1, 13.1], "log10_prefactor": 14.3}, {"step": "Ru* → Ru(s)", "reaction_energy_eV": {"rev-vdW-DF2": -1.54, "r²SCAN+rVV10": -1.83, "optB88-vdW": -1.37, "RPBE": -1.11}}]}]}, "competing_reactions": {"fastest_steps_of_each_reactant_and_ligand": {"Ru(C6H6)(chd)*": [{"step": "Ru(C6H6)(chd)* → Ru(C6H6)(chd)(g)", "rev-vdW-DF2": [0.63, 0.63, 11.2, 12.2, 12.8], "r²SCAN+rVV10": [0.68, 0.68, 10.7, 11.8, 12.5], "optB88-vdW": [0.75, 0.75, 9.9, 11.1, 12.0], "RPBE": [-0.21, 0.0, 13.0, 13.1, 13.1], "log10_prefactor": 17.7}, {"step": "Ru(C6H6)(chd)* → Ru(cyclo[CCHCHCHCHCH])(chd)* + H*", "values": "as above"}, {"step": "Ru(C6H6)(chd)* → Ru(cyclo[CH2CHCHCHCHCH])(C6H6)* + H*", "rev-vdW-DF2": [-1.12, 0.76, 5.3, 6.4, 7.2], "r²SCAN+rVV10": [-0.7, 0.98, 3.0, 4.5, 5.5], "optB88-vdW": [-1.29, 0.8, 4.9, 6.1, 6.9], "RPBE": [-0.47, 1.12, 1.4, 3.2, 4.5], "bonds_at_the_saddle": "C–H 1.58 Å", "log10_prefactor": 13.1}], "AlCl3*": [{"step": "AlCl3* → AlCl2* + Cl*", "values": "as above"}, {"step": "AlCl3* → AlCl3(g)", "rev-vdW-DF2": [2.54, 2.54, -9.3, -4.8, -1.6], "r²SCAN+rVV10": [2.66, 2.66, -10.5, -5.8, -2.5], "optB88-vdW": [2.57, 2.57, -9.6, -5.0, -1.9], "RPBE": [1.67, 1.67, 0.0, 2.9, 4.9], "log10_prefactor": 17.6}], "H2*": [{"step": "H2* → H2(g)", "values": "as above"}, {"step": "H2* → 2 H*", "values": "as above"}], "chd*": [{"step": "chd* → cyclo[CH2CHCHCHCHCH]* + H*", "values": "as above"}, {"step": "chd* → chd(g)", "rev-vdW-DF2": [1.75, 1.75, -0.1, 3.1, 5.3], "r²SCAN+rVV10": [1.69, 1.69, 0.6, 3.7, 5.8], "optB88-vdW": [1.82, 1.82, -0.8, 2.5, 4.8], "RPBE": [0.72, 0.72, 10.9, 12.2, 13.0], "log10_prefactor": 18.5}], "C6H6*": [{"step": "C6H6* → C6H6(g)", "values": "as above"}, {"step": "C6H6* → cyclo[CCHCHCHCHCH]* + H*", "rev-vdW-DF2": [0.67, 1.88, -4.6, -1.3, 1.1], "r²SCAN+rVV10": [0.73, 1.79, -3.6, -0.4, 1.8], "optB88-vdW": [0.53, 1.91, -4.9, -1.5, 0.9], "RPBE": [0.16, 1.55, -1.0, 1.7, 3.6], "bonds_at_the_saddle": "C–H 1.43 Å", "log10_prefactor": 15.3}]}, "the_precursor_alone": {"about": "One dose and purge of the precursor on the clean face at 400 °C, in rev-vdW-DF2's simulation.", "gases_given_off_less_taken_up_per_nm2": {"H2(g)": 0.89, "Ru(C6H6)(chd)(g)": -0.85, "C6H6(g)": 0.54}, "left_on_each_nm2": {"Ru(cyclo[CH2CHCHCHCHCH])*": 0.76, "cyclo[CCCCHCHCH]*": 0.2, "cyclo[CCCHCHCHCH]*": 0.13, "Ru(C6H6)*": 0.066}, "one_of_its_routes": "Ru(C6H6)(chd)(g) → Ru(cyclo[CH2CHCHCHCHCH])* + C6H6(g) + 1/2 H2(g)", "steps": [{"step": "Ru(C6H6)(chd)(g) → Ru(C6H6)(chd)*", "values": "as above"}, {"step": "Ru(C6H6)(chd)* → Ru(cyclo[CCHCHCHCHCH])(chd)* + H*", "values": "as above"}, {"step": "Ru(cyclo[CCHCHCHCHCH])(chd)* → Ru(chd)* + cyclo[CCHCHCHCHCH]*", "values": "as above"}, {"step": "Ru(chd)* → Ru(cyclo[CH2CHCHCHCHCH])* + H*", "values": "as above"}, {"step": "cyclo[CCHCHCHCHCH]* + H* → C6H6*", "values": "as above"}, {"step": "C6H6* → C6H6(g)", "values": "as above"}, {"step": "2 H* → H2*", "times": "1/2", "values": "as above"}, {"step": "H2* → H2(g)", "times": "1/2", "values": "as above"}]}, "by_thermodynamics": {"about": "Each reactant's most favourable overall reaction by itself or with the film, whatever its rate, among the calculated solids and this network's gases, by rev-vdW-DF2's free energy at 300 °C.", "Ru(C6H6)(chd)": {"reaction": "Ru(C6H6)(chd)(g) → Ru(s) + 17/2 C(s) + 7/2 CH4(g)", "electronic energy, and free energy at 200, 300 and 400 °C with each gas at 1 bar, in eV": {"rev-vdW-DF2": [-5.39, -7.0, -7.3, -7.58], "r²SCAN+rVV10": [-5.57, -7.17, -7.47, -7.75], "optB88-vdW": [-5.54, -7.15, -7.45, -7.73], "RPBE": [-4.44, -6.05, -6.35, -6.63]}, "agreement": "The functionals agree on the sign at 300 °C, where they differ by up to 1.12 eV, or 16% of its mean size."}, "AlCl3": {"reaction": "AlCl3(g) → 1/2 [AlCl3]2(g)", "electronic energy, and free energy at 200, 300 and 400 °C with each gas at 1 bar, in eV": {"rev-vdW-DF2": [-0.63, -0.22, -0.14, -0.06], "r²SCAN+rVV10": [-0.72, -0.3, -0.23, -0.15], "optB88-vdW": [-0.65, -0.24, -0.16, -0.08], "RPBE": [-0.46, -0.05, 0.03, 0.11]}, "agreement": "The functionals disagree on the sign at 300 °C, where they differ by up to 0.26 eV, or 186% of its mean size."}, "H2": "none"}, "decomposition_in_the_gas": {"method": "Single points in Gaussian bases in our DFT code, on PBE0-D3(BJ) structures, for the single steps that a search with the learned potential OrbMol-v2 found likeliest. Saddles have transition-state theory's rates, and bonds that break without one a ceiling, from rejoining at every collision. The rates are for 10 Pa of the vapour in 100 Pa of N2, and are forward ones alone, so less is lost where the products rejoin. Surfaces, chains and routes of several steps aren't counted, and can be far faster. Against 5 measured rates of silanes' and aluminium alkyls' eliminations at high pressure, the rates were off by a mean factor of 18.1 in ωB97M-V, 19.8 in PBE0-D3(BJ) and 86.0 in r²SCAN-D4. As free-energy barriers, in ωB97M-V, 8 differences between them of over 0.2 eV (0.68 on average) were 29% off, and 100% had the right sign. So ωB97M-V missed our pass mark (tenfold, with differences under 50% off and 85% right in sign). No transition metal's rate was checked, nor the slowing at low pressure. These rates aren't in the simulation.", "Ru(C6H6)(chd)": {"fastest_at_400_°C": "Ru(C6H6)(chd) → Ru(chd) + C6H6", "doubts": ["A cyclic diene can pass its hydrogens to the metal and on to another ligand, or lose them as H2, in several steps, which the total lacks.", "Some of these results are doubtful; see the notes after them."], "log10 of a ceiling on the calculated channels' forward rate per second at 200, 300 and 400 °C": {"ωB97M-V": [-14.0, -8.3, -4.3], "PBE0-D3(BJ)": [-14.0, -8.3, -4.3], "r²SCAN-D4": [-15.0, -9.1, -5.0], "ωB97M(2)": [-20.2, -13.4, -8.6], "CCSD(T)": [-17.6, -11.3, -6.8]}, "notes_on_the_results": {"doubts": ["ωB97M-V's energy of Ru(C6H6)(chd) → Ru(chd) + C6H6 is 33 kJ/mol below CCSD(T)'s 338 (both electronic), so the main value is unsure.", "The energy of Ru(C6H6)(chd) → Ru(chd) + C6H6 by ωB97M(2) lies 47 kJ/mol outside the other functionals' 305 to 314 (all electronic). Either side may be wrong."]}}, "AlCl3": {"fastest_at_400_°C": "AlCl3 → AlCl2 + Cl", "log10 of a ceiling on the calculated channels' forward rate per second at 200, 300 and 400 °C": {"ωB97M-V": [-40.4, -30.4, -24.0], "PBE0-D3(BJ)": [-38.6, -28.8, -22.6], "r²SCAN-D4": [-38.8, -29.1, -22.9], "ωB97M(2)": [-39.3, -29.6, -23.4], "CCSD(T)": [-39.3, -29.6, -23.4]}, "notes_on_the_results": {"doubts": ["The splitting of Al2Cl6 isn't counted as decomposition. In ωB97M-V, 0.134% of the formula units in 10 Pa are single AlCl3 at 100 °C, and 99.8% at 400 °C. The total lacks their reactions with each other, and the oligomers' own channels."]}}, "H2": {"fastest_at_400_°C": "H2 → 2 H", "log10 of a ceiling on the calculated channels' forward rate per second at 200, 300 and 400 °C": {"ωB97M-V": [-39.8, -31.6, -25.8], "PBE0-D3(BJ)": [-38.0, -30.1, -24.5], "r²SCAN-D4": [-39.4, -31.3, -25.6], "ωB97M(2)": [-39.8, -31.6, -25.8], "CCSD(T)": [-40.2, -31.9, -26.1]}}}}, "simulated_growth": {"about": "Simulated every 25 °C. Growth is the metal's atoms a nm² in the last cycle, and counts from 0.15. It's unlimited, as in chemical vapour deposition, if it's over 30 or if a dose of the precursor by itself still deposits over a quarter as much after 200 to 1,900 s of it, on the shared steps, which lack any traps or routes that this cycle's add. That deposit may then still be changing, by tenfold or more. What one reactant deposits otherwise is named at about that share, and etching is a net loss of the metal. Such rates assume an endless supply of gas. Self-limited growth needn't be saturated, since the cycle may clear the residues that stop a reactant by itself. A window is where growth is self-limited, the metal's share of the deposit is within 9 at.% of the film's, the precursor doesn't go on depositing with its residues, and no foreign solid is named. One is named only if it's favoured at the end of every dose (in unlimited growth, of the precursor's), among the elements and the incomplete set of compounds, nearly all binary, that were calculated. The face also has to hold over one atom a nm² of each of its foreign elements, even if only in whole ligands, so a solid may be favoured within a window too. Of several, the one that gains most for each of its atoms is named, though another may be more stable. All four functionals put every checked deposition from a halide, a carbonyl or RuO4 too far uphill, by about half of its enthalpy's mean size, so a lack of growth, or etching, may be false even where they agree.", "doubt": "Any metal from the precursor by itself grows at this compound face's rates, though it would soon cover the face, so such growth may be false. The precursor's carbon has no sink in the model's main runs, so any that stays shuts the face, and limits the growth by assumption. A lack of deposition by the precursor alone, or a window's upper end, is therefore no sign that it's stable. In the other limit, if its carbon can also become graphite with no barrier, which may be too easy, the precursor alone first goes on depositing at 475 °C in rev-vdW-DF2. Only bare C atoms and chains become graphite, so any other fragments can jam the face, and delay that by over 100 K.", "rev-vdW-DF2": {"outcomes": {"50 to 175 °C": "no growth of RuAl", "200 to 400 °C": "no growth of RuAl, with solid C favoured", "425 to 450 °C": "self-limited growth, with solid C favoured", "475 to 500 °C": "self-limited growth, off the film's composition, with solid C favoured", "525 to 600 °C": "self-limited growth, off the film's composition", "625 to 650 °C": "unlimited growth, off the film's composition, with solid C favoured"}, "°C": [100, 150, 200, 250, 300, 350, 400], "Ru in a cycle": [0, 0, 0, 0, 0.0053, 0.029, 0.11], "Al in a cycle": [0, 0, 0, -0.0077, 0, 0.028, 0.11], "Ru from the precursor alone, with no sink for its carbon": [0, 0, 0, 0, 0, 0, 0.012], "Ru from the precursor alone, if its residues can form solids, and its carbon graphite, with no barrier": [0, 0, 0, 0, 0, 0, 0.015], "still_changing_in_the_last_cycle": "275 °C", "where_the_film_loses_almost_only_Al,_which_can't_last": "250 °C", "C left in broken ligands by its first dose": [5.5, 5.1, 3.8, 1.8, 1.6, 1.7, 1.9], "at_400_°C_where_the_cycles_give_no_growth": {"left_on_each_nm2": {"Cl*": 5.8, "Ru(cyclo[CH2CHCHCHCHCH])*": 1.3}, "most_limiting_step": "Ru(chd)* → Ru* + chd*, in the dose and purge of H2. Its barrier on the bare face is 1.69 eV. Made ten times faster both ways, it raises the growth a few cycles later from 0.11 to 0.52, the most of 16 tried that pile up no residue. Over the last 20 of 200 more cycles the mean growth is 0.51 with that haste, and 0.11 without. It makes a bare adatom, which real growth may not need."}}, "r²SCAN+rVV10": {"outcomes": {"50 to 425 °C": "no growth of RuAl", "450 to 550 °C": "no growth of RuAl, with solid C favoured", "575 to 650 °C": "self-limited growth"}, "°C": [100, 150, 200, 250, 300, 350, 400], "Ru in a cycle": [0, 0, 0, 0, 0, 0, 0], "Al in a cycle": [0, 0, 0, 0, 0, 0.0062, 0.022], "Ru from the precursor alone, with no sink for its carbon": [0, 0, 0, 0, 0, 0, 0], "Ru from the precursor alone, if its residues can form solids, and its carbon graphite, with no barrier": [0, 0, 0, 0, 0, 0, 0], "C left in broken ligands by its first dose": [0.32, 0.39, 0.44, 0.19, 0.015, 0.034, 0.13], "at_400_°C_where_the_cycles_give_no_growth": {"left_on_each_nm2": {"Cl*": 3.4, "Ru(cyclo[CH2CHCHCHCHCH])*": 1.3, "Ru(C6H6)*": 0.08}, "most_limiting_step": "Ru(chd)* → Ru* + chd*, in the dose and purge of H2. Its barrier on the bare face is 1.98 eV. Made ten times faster both ways, it raises the growth a few cycles later from 0.005 to 0.038, the most of 1 tried that pile up no residue. Over the last 20 of 200 more cycles the mean growth is 0.024 with that haste, and 0.0053 without. It makes a bare adatom, which real growth may not need."}}, "optB88-vdW": {"outcomes": {"50 to 175 °C": "no growth of RuAl", "200 to 325 °C": "no growth of RuAl, with solid C favoured", "350 to 550 °C": "self-limited growth, off the film's composition, with solid C favoured", "575 to 600 °C": "self-limited growth, off the film's composition", "625 to 650 °C": "unlimited growth, off the film's composition, with solid C favoured"}, "°C": [100, 150, 200, 250, 300, 350, 400], "Ru in a cycle": [0, 0, 0, 0, 0.055, 0.22, 0.58], "Al in a cycle": [0, 0, 0, -0.006, 0, 0.021, 0.097], "Ru from the precursor alone, with no sink for its carbon": [0, 0, 0, 0, 0.0071, 0.025, 0.014], "Ru from the precursor alone, if its residues can form solids, and its carbon graphite, with no barrier": [0, 0, 0, 0, 0.0071, 0.025, 0.021], "still_changing_in_the_last_cycle": "275 °C", "where_the_film_loses_almost_only_Al,_which_can't_last": "250 °C", "C left in broken ligands by its first dose": [8.7, 8.3, 7.6, 5.8, 4.9, 4.9, 5.0], "at_325_°C_where_the_cycles_give_no_growth": {"left_on_each_nm2": {"Cl*": 7.4, "Ru(cyclo[CH2CHCHCHCHCH])*": 1.1, "cyclo[CCCHCHCHCH]*": 1.1, "Ru(C6H6)*": 0.14}, "most_limiting_step": "Ru(chd)* → Ru* + chd*, in the dose and purge of H2. Its barrier on the bare face is 1.58 eV. Made ten times faster both ways, it raises the growth a few cycles later from 0.12 to 0.5, the most of 12 tried that pile up no residue. Over the last 20 of 200 more cycles the mean growth is 0.35 with that haste, and 0.12 without. It makes a bare adatom, which real growth may not need."}}, "RPBE": {"outcomes": {"50 to 650 °C": "no growth of RuAl"}, "°C": [100, 150, 200, 250, 300, 350, 400], "Ru in a cycle": [0, 0, 0, 0, 0, 0, 0], "Al in a cycle": [0, 0, 0, 0, 0, 0, -0.044], "Ru from the precursor alone, with no sink for its carbon": [0, 0, 0, 0, 0, 0, 0], "Ru from the precursor alone, if its residues can form solids, and its carbon graphite, with no barrier": [0, 0, 0, 0, 0, 0, 0], "still_changing_in_the_last_cycle": "425 °C", "where_the_film_loses_almost_only_Al,_which_can't_last": "375 to 400 °C", "C left in broken ligands by its first dose": [0, 0, 0, 0, 0, 0, 0], "at_400_°C_where_the_cycles_give_no_growth": {"left_on_each_nm2": {"Cl*": 4.8}, "most_limiting_step": "None was confirmed. Making H2* → 2 H* ten times faster both ways raises the growth a few cycles later from -8.5e-06 to 0.00026, the most of 8 tried that pile up no residue, but that gain fades. Over the last 20 of 200 more cycles the mean growth is 4.8e-10 with that haste, and -1.3e-06 without. No other step was followed so long."}}, "rev-vdW-DF2, if every adsorbate crowds every other": {"50 to 175 °C": "no growth of RuAl", "200 to 375 °C": "no growth of RuAl, with solid C favoured", "400 to 550 °C": "no growth of RuAl", "575 to 650 °C": "unlimited growth, off the film's composition, with solid C favoured"}, "rev-vdW-DF2, if a metal atom can join or leave the film with one halogen, as at a kink": {"50 to 175 °C": "no growth of RuAl", "200 to 400 °C": "no growth of RuAl, with solid C favoured", "425 to 450 °C": "self-limited growth, with solid C favoured", "475 to 500 °C": "self-limited growth, off the film's composition, with solid C favoured", "525 to 600 °C": "self-limited growth, off the film's composition", "625 to 650 °C": "unlimited growth, off the film's composition, with solid C favoured"}}, "one_simulated_cycle": {"about": "Cycle 25 of rev-vdW-DF2's simulation at 425 °C, on each nm². Only the largest amounts are given.", "doses": [{"dose": "Ru(C6H6)(chd)", "gases_given_off_less_taken_up": {"H2(g)": 0.26, "Ru(C6H6)(chd)(g)": -0.2, "HCl(g)": 0.14, "C6H6(g)": 0.085, "chd(g)": 0.01}, "left_after_its_purge": {"Cl*": 5.0, "Ru(cyclo[CH2CHCHCHCHCH])*": 1.2, "cyclo[CCCCHCHCH]*": 0.14}, "change_in_solids": {"Ru(s)": 0.045}}, {"dose": "AlCl3", "gases_given_off_less_taken_up": {"AlCl3(g)": -0.41, "AlCl(g)": 0.16, "HCl(g)": 0.033}, "left_after_its_purge": {"Cl*": 6.0, "Ru(cyclo[CH2CHCHCHCHCH])*": 1.2, "cyclo[CCCCHCHCH]*": 0.16}, "change_in_solids": {"RuAl(s)": 0.25, "Ru(s)": -0.24}}, {"dose": "H2", "gases_given_off_less_taken_up": {"HCl(g)": 0.7, "H2(g)": -0.54, "C6H6(g)": 0.26, "AlCl3(g)": 0.067, "chd(g)": 0.04}, "left_after_its_purge": {"Cl*": 5.1, "Ru(cyclo[CH2CHCHCHCHCH])*": 1.0}, "change_in_solids": {"Ru(s)": 0.22, "RuAl(s)": -0.066}}]}, "simulated_window_up_to_400_°C": {"rev-vdW-DF2": "none", "r²SCAN+rVV10": "none", "optB88-vdW": "none", "RPBE": "none", "agreement": "No functional has one.", "rev-vdW-DF2, if every adsorbate crowds every other": "none", "rev-vdW-DF2, if a metal atom can join or leave the film with one halogen, as at a kink": "none", "self-limited growth, without the window's other conditions": {"rev-vdW-DF2": "none", "r²SCAN+rVV10": "none", "optB88-vdW": "350 to 400 °C", "RPBE": "none"}}}